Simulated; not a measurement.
{"formula": "SnB2O3F2", "space_group": "P31m", "property": "surface energy and band edges", "of": {"face": "(1 1 -2 1)", "terminations": ["half a plane of O2F2, with O at 0.38 Å beneath it as cut", "half a plane of O2F2, with Sn at 0.63 Å beneath it as cut"]}, "method": {"name": "r²SCAN on a slab", "program": "dft"}, "notes": ["The cut leaves half of one plane on each side, and a face that ends in a whole plane can have very different values.", "The cut breaks 4.8 B–O (1.47 Å), 4.8 Sn–O (2.27 Å) and 2.4 B–F (1.41 Å) bonds per nm², for the two new faces together.", "The slab's two sides differ, so its energy and stress are their means, and any pair of numbers is in the order of the terminations.", "The slab is bare and stoichiometric. A learned potential (PET-OMat) chose its cut.", "The values leave out spin–orbit coupling.", "The remaining notes are on the crystal's structure and ground state.", "The gap in r²SCAN is typically 20 to 30% too narrow, by our tests."], "caution": "Some of these results are doubtful; see the notes after them.", "structure": {"cell": {"a": 4.509, "c": 4.78}, "sites": [["Sn", "1a", 0, 0, 0], ["B", "2b", "1/3", "2/3", 0.3987], ["O", "3c", 0.3941, 0, 0.2948], ["F", "2b", "1/3", "2/3", 0.6945]], "relaxed_in": "r²SCAN", "starting_structure": "a calculated one from the Open Quantum Materials Database", "slab": {"atoms": 144, "thickness_A": 18.4, "surface_cell": {"a": 7.81, "b": 10.57, "gamma": 90.0}}}, "values": {"mean_surface_energy_J_per_m2": null, "ionisation_energy_eV": null, "electron_affinity_eV": null}, "ground_state": {"method": "r²SCAN", "program": "dft", "energy_above_hull_meV_per_atom": 0, "magnetic_order": "none"}, "notes_on_the_results": {"notes": ["As cut, the slab has an electric field inside, from a polar cut or from charge that passes between its sides, and it wasn't relaxed. Another termination of this face needn't have one. Such a field tilts a slab's levels, and makes its energy depend on its thickness. So its figures are unreliable, and none is given as a value."], "on_the_method": {"known_error": "None applies, since it gives no value."}}, "run_times": {"this_property": ["The learned potential PET-OMat, first guess at the structure, which DFT may not use (8 atoms): 9 s on 4 vCPUs (AMD EPYC).", "The learned potential PET-OMat, screening and relaxations of candidate slabs, 5 runs (at most 128 atoms): from 72 s (1 face) to 6.2 min (13 faces) on 16 vCPUs, summing to 20 min.", "r²SCAN relaxation in a fixed cell, 2 runs (8 k-points, cell with vacuum): 42 s (48 atoms, 8 steps) and 69 s (80 atoms, 10 steps) on 16 vCPUs (AMD EPYC).", "r²SCAN single point, 13 runs: from 20 s (8 atoms, 2,592 k-points) to 8.8 min (144 atoms, 42 k-points, cell with vacuum) on 16 vCPUs (AMD EPYC), summing to 24 min.", "r²SCAN single point, 7 runs: from 9 s (8 atoms, 192 k-points) to 41 s (48 atoms, 6 k-points, cell with vacuum) on 4 vCPUs (AMD EPYC), summing to 2.5 min.", "r²SCAN single point with band energies (80 atoms, 15 k-points, bands at 22 k-points, cell with vacuum): 87 s on 16 vCPUs (AMD EPYC).", "r²SCAN single point with band energies, 2 runs (8 atoms, bands at 1 k-point): 8 s (4×4×4 k-mesh) and 8 s (96 k-points) on 4 vCPUs (AMD EPYC).", "HSE06 single point with band energies (8 atoms, 4×4×4 k-mesh, bands at 1 k-point): 14 s on 16 vCPUs (AMD EPYC).", "HSE06 single point (48 atoms, 6 k-points, cell with vacuum): 9.0 min on 16 vCPUs (AMD EPYC).", "Together these used 15 vCPU-hours.", "These runs were for 6 cuts of its faces together."]}}